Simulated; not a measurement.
{"formula": "C10H16BrN2O2S4Sb", "space_group": "P-1", "property": "Bader charges", "method": {"name": "r²SCAN+rVV10, with Bader's analysis of the density", "program": "our DFT code", "known_error": "In our tests on over 100 crystals, our DFT code's and VASP's mean charges of an element differed by 0.01 e in the median, and by about 0.3 e at most, in perchlorates, where our DFT code's match a calculation with all the electrons."}, "notes": ["Sites are numbered by element in the order of the structure's list, and are given only where an element's atoms differ by 0.05 e or more.", "A Bader charge is not an oxidation state: in a salt it's usually smaller, and in an alloy it also counts how the atoms share the space.", "Our own script averages the atoms' charges, and gives any maximum of the density on a bond between two like atoms of a non-metal or metalloid to those atoms.", "The values leave out spin–orbit coupling.", "The remaining notes are on the crystal's structure and ground state.", "In a crystal of molecules, the gap in r²SCAN+rVV10 was typically 35 to 45% narrower than by G₀W₀ in our tests."], "values": {"mean_charges_e": {"N": -1.27, "H": 0.06, "Sb": 1.33, "C": 0.38, "O": -1.12, "S": -0.15, "Br": -0.63}, "charges_of_unlike_sites_e": {"H1": 0.05, "H2": 0.07, "H3": 0.05, "H4": 0.05, "H5": 0.07, "H6": 0.02, "H7": 0.02, "H8": 0.05, "H9": 0.05, "H10": 0.07, "H11": 0.08, "H12": 0.07, "H13": 0.06, "H14": 0.01, "H15": 0.09, "H16": 0.07, "C1": 0.33, "C2": 0.21, "C3": 0.52, "C4": 0.26, "C5": 0.32, "C6": 0.51, "C7": 0.52, "C8": 0.31, "C9": 0.31, "C10": 0.49, "S1": -0.15, "S2": -0.1, "S3": -0.17, "S4": -0.18}, "mean_basin_volumes_Å3": {"N": 10.6, "H": 6.3, "Sb": 25.5, "C": 7.8, "O": 14.0, "S": 28.7, "Br": 39.5}}, "structure": {"cell": {"a": 6.33, "b": 11.027, "c": 13.102, "alpha": 70.28, "beta": 82.01, "gamma": 76.5}, "sites": [["N", "2i", 0.2114, 0.3066, 0.0528], ["N", "2i", 0.2828, 0.1489, 0.5946], ["H", "2i", 0.0582, 0.3369, 0.9126], ["H", "2i", 0.075, 0.7452, 0.9639], ["H", "2i", 0.112, 0.1062, 0.9268], ["H", "2i", 0.1089, 0.0252, 0.7143], ["H", "2i", 0.1132, 0.013, 0.5822], ["H", "2i", 0.2144, 0.0548, 0.0588], ["H", "2i", 0.2793, 0.9615, 0.3849], ["H", "2i", 0.2839, 0.9478, 0.2528], ["H", "2i", 0.3023, 0.8231, 0.0493], ["H", "2i", 0.3517, 0.8185, 0.7044], ["H", "2i", 0.3453, 0.1776, 0.7361], ["H", "2i", 0.4403, 0.3821, 0.932], ["H", "2i", 0.4465, 0.9061, 0.927], ["H", "2i", 0.5036, 0.9062, 0.5896], ["H", "2i", 0.5033, 0.2517, 0.6182], ["H", "2i", 0.4694, 0.6785, 0.9342], ["Sb", "2i", 0.0125, 0.5261, 0.6766], ["C", "2i", 0.0831, 0.2628, 0.9925], ["C", "2i", 0.1217, 0.3592, 0.13], ["C", "2i", 0.2019, 0.1321, 0.9792], ["C", "2i", 0.1947, 0.2452, 0.5108], ["C", "2i", 0.2107, 0.0235, 0.6398], ["C", "2i", 0.4062, 0.9111, 0.665], ["C", "2i", 0.3824, 0.956, 0.3111], ["C", "2i", 0.4352, 0.1647, 0.6616], ["C", "2i", 0.4383, 0.3034, 0.0099], ["C", "2i", 0.4614, 0.8286, 0.0059], ["O", "2i", 0.4124, 0.1407, 0.9279], ["O", "2i", 0.463, 0.0737, 0.2626], ["S", "2i", 0.0049, 0.2253, 0.4386], ["S", "2i", 0.1493, 0.6222, 0.8316], ["S", "2i", 0.2727, 0.3964, 0.4664], ["S", "2i", 0.287, 0.4145, 0.1933], ["Br", "2i", 0.1565, 0.7059, 0.2666]], "relaxed_in": "r²SCAN+rVV10", "starting_structure": "a measured one from the Crystallography Open Database"}, "ground_state": {"method": "r²SCAN+rVV10", "program": "our DFT code", "energy_above_hull_meV_per_atom": 204, "magnetic_order": "none"}, "notes_on_the_results": {"notes": ["The basins leave out 2% of the cell, where the density is under 0.001 electrons per bohr³."]}, "run_times": {"this_property": ["Our DFT code, r²SCAN+rVV10 single point with Bader charges (72 atoms, 60 k-points): 89 s on 16 vCPUs (Intel Xeon)."]}}